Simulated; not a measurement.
{"formula": "YbVO4", "space_group": "I4_1/amd", "property": "a calculation that gave no result", "of": "the electronic and static permittivities, Born charges and optical vibrations at Γ", "method": {"name": "the dielectric response, starting from the crystal as relaxed in HSEsol", "program": "our DFT code", "in_general": "Perturbation theory gives the electronic permittivity and, except in most magnets, the Born charges. Where it can't take the ground state's functional, another stands in. Harmonic vibrations give the ions' part. Against measurements, r²SCAN's electronic permittivity was typically 5% off (HSE06's 2%), at worst 31% high or 66% low, and the top frequency 3%. Across 120 crystals, r²SCAN's static permittivity was typically 4% off below 20, and 21% above. Our DFT code gives the electrons' response and force constants. A repeat uses VASP. Our own scripts take slopes where runs give only forces or Berry phases, impose symmetry and sum rules, find the modes, and apply Gonze and Lee's formulas."}, "notes": ["Its times may leave out other runs that it had begun."], "structure": {"origin_choice": 2, "cell": {"a": 6.993, "c": 6.17}, "sites": [["Yb", "4a", 0, 0.75, 0.125], ["V", "4b", 0, 0.25, 0.375], ["O", "16h", 0, 0.0644, 0.2005]], "relaxed_in": "HSEsol", "starting_structure": "a calculated one from the Materials Project"}, "notes_on_the_results": {"notes": ["The electrons, or their response, did not reach self-consistency."]}, "run_times": {"this_calculation": ["Our DFT code, HSEsol DFPT Γ-point phonons with their ground state, stopped by an error, 2 runs (24 atoms, 16 k-points, spin-polarised): 19 to 23 min each on 32 vCPUs."]}}